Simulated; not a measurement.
{"material": "amorphous Si₇₈Y₂₂ oxynitride with 73% N", "nominal_atomic_percent": {"N": 42.39, "O": 15.68, "Si": 32.71, "Y": 9.23}, "how_its_cells_were_made": "The learned potential PET-MAD-S 1.6 cooled 6 melts of about 99 atoms (starting temperature 3700 to 4000 K) at 81 to 89 K/ps, with its pressure corrected to DFT's, to 45% of their starting temperature, and then to 300 K in a few ps. VASP, in r²SCAN+rVV10 without spin, then relaxed each glass's atoms and volume at 0 K. Springs kept the hot anions from pairing. So fast a quench leaves more disorder than a real glass has, and the composition may really crystallise or unmix.", "cell": "Number 2 of 6. One cell's values scatter about the glass's.", "atoms_in_the_cell": {"N": 43, "O": 15, "Si": 33, "Y": 9}, "structure": {"method": "A learned potential's quench, last relaxed in r²SCAN+rVV10 by our DFT code.", "cubic_cell_side_angstrom": 10.636, "positions_angstrom": {"N": [[9.28, 6.67, 4.01], [7.43, 5.72, 2.02], [4.13, 0.84, 6.52], [1.59, 6.99, 7.69], [2.81, 1.93, 8.66], [4.86, 0.45, 9.27], [3.76, 1.47, 3.94], [10.33, 8.34, 5.98], [5.64, 0.62, 1.73], [1.39, 0.7, 2.64], [4.72, 2.94, 0.03], [0.61, 3.82, 9.44], [9.5, 8.79, 1.08], [3.79, 6.28, 6.25], [0.39, 0.31, 5.95], [0.13, 2.43, 1.09], [9.15, 4.08, 2.87], [2.8, 0.82, 0.45], [1.73, 8.96, 4.29], [3.91, 5.32, 1.17], [8.49, 0.4, 1.79], [4.97, 8.88, 6.61], [7.16, 4.68, 4.71], [5.91, 5.18, 9.76], [6.79, 10.38, 7.28], [5.83, 10.26, 4.4], [0.96, 5.44, 1.13], [5.41, 3.64, 2.85], [7.2, 8.47, 2.52], [1.75, 8.77, 1.58], [9.52, 9.43, 3.93], [2.75, 3.3, 2.07], [5.99, 2.45, 5.49], [2.28, 5.68, 3.56], [0.09, 0.05, 10.57], [3.57, 6.9, 9.27], [7.39, 8.24, 5.48], [4.99, 7.55, 4.13], [7.96, 0.13, 9.73], [7.36, 2.93, 0.74], [0.81, 8.14, 9.8], [6.87, 2.45, 8.71], [2.47, 9.69, 8.35]], "O": [[7.47, 2.04, 3.33], [5.48, 7.45, 0.61], [1.04, 2.86, 6.92], [1.17, 2.79, 4.16], [9.32, 4.49, 0.22], [10.48, 5.51, 6.39], [6.72, 7.43, 8.13], [8.19, 5.13, 8.4], [3.55, 3.62, 5.45], [9.36, 2.56, 5.66], [9.87, 1.36, 7.98], [3.79, 9.8, 2.69], [2.73, 4.51, 7.9], [7.87, 6.98, 10.41], [9.59, 7.49, 8.1]], "Si": [[6.5, 3.2, 4.05], [9.01, 10.34, 0.29], [8.67, 9.41, 2.48], [4.37, 3.64, 1.57], [2.15, 9.76, 2.89], [7.19, 6.19, 9.09], [4.28, 7.72, 5.63], [7.08, 1.47, 1.81], [1.18, 1.09, 0.91], [2.36, 5.02, 1.99], [2.22, 8.11, 8.89], [8.24, 4.28, 1.48], [0.35, 9.6, 4.99], [6.65, 8.61, 7.02], [3.79, 1.69, 10.05], [6.22, 3.4, 10.0], [3.05, 6.08, 7.76], [3.45, 0.4, 8.03], [6.62, 0.68, 8.76], [2.32, 2.09, 3.24], [0.52, 9.05, 0.51], [8.29, 5.38, 3.62], [4.32, 2.21, 5.45], [6.32, 8.6, 4.07], [4.83, 0.36, 3.21], [0.02, 6.99, 6.96], [1.78, 3.24, 8.36], [10.49, 1.76, 6.52], [5.47, 10.5, 6.09], [7.04, 7.17, 1.28], [8.98, 8.04, 4.92], [0.38, 3.97, 0.5], [4.61, 6.16, 10.5]], "Y": [[9.84, 2.01, 3.38], [10.26, 6.21, 9.67], [1.56, 4.54, 5.42], [7.66, 3.62, 6.68], [0.69, 7.12, 2.99], [9.18, 2.37, 9.74], [10.58, 9.82, 8.06], [4.55, 5.34, 4.15], [4.24, 9.7, 0.52]]}}, "density": {"method": "The volume that VASP's r²SCAN+rVV10 gave after the learned potential's quench.", "known_error": "It was 4% from the measured density (root mean square) in 45 oxide glasses and dense films.", "g_per_cm3": 3.55}, "thermal_conductivity": {"method": "Calculated by the harmonic theory of Allen and Feldman, in r²SCAN+rVV10 without spin, by our plane-wave PAW DFT code. That relaxed the cell's atoms again at its volume, to 0.003 eV/Å, and found its force constants by perturbation theory, at 500 eV and Γ. They were interpolated to 4×4×4 wavevectors, with the long-ranged forces of the Born charges. A mode's diffusivity sums its couplings to the others by the heat flux, and we gave that sum's delta function a Gaussian's standard deviation of 1.6 meV, which is four spacings of the lower half of the modes. The modes have Bose–Einstein statistics, and the structure is frozen at every temperature. Anharmonicity, the long free paths of sound waves, any electrons' heat and a film's interfaces are left out.", "known_error": "It usually reads low, and it failed its check on films. For about 55 bulk oxide glasses at room temperature, it gave a median 0.8 of the measured value, and 0.65 to 1.1 for eight in ten. About a quarter of those were measured as diffusivities, which we multiplied by our own heat capacities. For 19 oxide and nitride films the median was 0.8 too, but that range was 0.5 to 1.6, and it predicted the changes between one laboratory's films no better than assuming none. In–Zn and In–Ga–Zn oxides read 0.45 to 0.75, and no oxide of Hf or Zr could be checked. Other temperatures are nearly unchecked, and the cold values can be much lower still, as Si₃N₄'s was at 100 K.", "at_300_k_w_per_m_k": 0.997, "along_x_y_and_z_at_300_k_w_per_m_k": [0.956, 0.998, 1.04], "by_temperature_w_per_m_k": {"100 K": 0.39, "150 K": 0.61, "200 K": 0.778, "250 K": 0.903, "300 K": 0.997, "400 K": 1.12, "500 K": 1.2, "600 K": 1.25}}, "dielectric_response": {"method": "Perturbation theory in r²SCAN+rVV10 by our DFT code, on a shifted 2×2×2 mesh, with the ions' part from the harmonic modes at Γ. One soft mode can dominate that part in a cell.", "known_error": "These weren't themselves checked against measurements. In 356 oxide cells both constants were a median 2% above those of a method in VASP, whose static constant erred by about 25% against measured oxides. That one was 1.6 to 1.8 times too high for five of nine films with much La or Zr, and only 0.4 to 0.6 of the four highest measured constants, those of Nb₂O₅, SrTa₂O₆, LaLuO₃ and a bismuth borate.", "electronic_dielectric_constant": 4.07, "static_dielectric_constant": 11.3, "mean_born_charges_e": {"N": -2.51, "O": -2.16, "Si": 3.22, "Y": 3.75}}, "run_times": ["r²SCAN+rVV10 relaxation, perturbation theory with a field and Allen–Feldman sums in our DFT code (100 atoms): 388 s on 16 vCPUs (AMD EPYC)."]}